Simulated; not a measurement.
{"material": "amorphous Al₁O₁.₂₉N₀.₁₄ on Si₃Ge", "family": "amorphous insulators on silicon, germanium and other cubic channels", "design": {"channel": "Si3Ge", "host": "Al", "guest": "Al", "share": 0.1, "nitrogen": 0.1}, "what": "one periodic stack of amorphous Al₁O₁.₂₉N₀.₁₄ and Si₃Ge(001), with two interfaces", "formula": "Al58Ge24N10O88Si64", "method": "A stack is periodic, with two abrupt interfaces on Si₃Ge(001), and has no native oxide, interlayer, hydrogen or fixed charge. The insulator has just enough extra anions to take the electrons of the faces' cut bonds. The channel is an unstrained, ordered cell of eight atoms, and not a random alloy. The insulator was melted and quenched between the faces by the learned potential PET-MAD, with every mass set to 25 u, under restraints that keep the channel whole, its back bonds free of anions, the anions apart and the film unpolarised. Then r²SCAN relaxed it for up to about eight steps at one k-point, with the channel's inner planes held, and lined up the two sides by the potentials at their atoms. The insulator's edges are medians over 6 cells of the glass alone, which PET-MAD quenched and r²SCAN relaxed. They are from PBE0 with 1/ε∞ of exact exchange, in one snapshot of PET-MAD's zero-point and 300 K vibrations. The channel's edges are HSE06's at r²SCAN's lattice, with the valence edge raised as spin–orbit coupling raises r²SCAN's. The code is our DFT code, but for the channel's lattice and spin–orbit shift and the glass's ε∞, which are VASP's.", "check_against_measurements": {"summary": "This method failed its check, against internal photoemission from one group on 12 channels and photoemission from seven groups on silicon. Between channels, a change in the insulator's conduction edge over the channel's valence edge was 0.68 eV off (root mean square), where 0.5 was allowed and predicting no change gives 0.70. A change of insulator was 0.69 eV off for electrons, against 0.64, and 0.87 for holes, against 0.92. Without silica, both were about twice as far off as predicting no change. Against internal photoemission, the conduction edges of insulators other than silica lay 0.5 eV too low on silicon, on average, and 0.5 eV too high on germanium. Barriers for holes were 0.7 eV too high on average, and Al₂O₃'s and HfO₂'s on silicon 0.9 to 2.3 eV too high. Nine of the alloy channels weren't compared, SiGe among them. The channel's gap, which the barrier for electrons subtracts, is unchecked, as are the density, the permittivity and the bonds.", "properties": {}}, "caveats": ["The potential feels no long-range field, and it sets where the ions near the interface end up, and so the interface's dipole. Melting eight pairs again in r²SCAN moved their mean barriers by up to 0.7 eV, and the standard errors leave that out.", "A stack has a gap if r²SCAN gives it over 0.3 eV at its one k-point. The others are averaged in, and the mean is unsound if they are the majority.", "By our own rule, a cell is partly crystallised if its cations' strongest Bragg peak is over half a perfect crystal's. Glassy ones have 0.15 to 0.4 of it, and some lie between.", "The hybrid's gaps of these glasses can miss those of real films by about 2 eV either way. Silica's is 9.9 eV against a measured 8.9 (Afanas'ev and Stesmans, 2000)."], "against_photoemission": "This very pair wasn't compared. In the check's Al₂O₃ on Si, the insulator's conduction edge over the channel's valence edge is 1.37 eV below the median of 4 series of measurements (whose values span 0.6 eV), and the barrier for holes is 1.87 eV above the median of 6 series of measurements (whose values span 1.0 eV). Nitrogen moves the valence edge, and this design may miss by another amount.", "this_stack": {"electron_barrier_ev": null, "hole_barrier_ev": null, "r2scan_gap_at_one_k_point_ev": 0.765}, "mean_of_all_stacks": {"electron_barrier_ev": null, "hole_barrier_ev": null, "percent_with_a_gap": 80.0}, "partly_crystallised": false, "strongest_bragg_peak_of_the_cations": 0.204, "mean_atom_of_the_channel_faces": {"bonds_to_insulator_anions": 1.938, "bonds_to_insulator_cations": 0.062, "bonds_along_the_face": 0.0, "share_with_under_four_bonds": 0.062}, "largest_force_left_ev_angstrom": 0.079, "quench_ps": 13.8, "structure_from_learned_potential": {"lattice_angstrom": [[10.99, 0.0, 0.0], [0.0, 10.99, 0.0], [0.0, 0.0, 30.874]], "sites_fractional": [["Si", 0.9898, 0.9806, 0.456], ["Si", 0.2816, 0.2841, 0.4494], ["Si", 0.9797, 0.4807, 0.4365], ["Si", 0.3061, 0.7911, 0.4505], ["Si", 0.5097, 0.9934, 0.4406], ["Si", 0.7137, 0.1846, 0.4537], ["Si", 0.4853, 0.4954, 0.4448], ["Si", 0.779, 0.7785, 0.4437], ["Ge", 0.1306, 0.368, 0.4011], ["Si", 0.3813, 0.132, 0.4037], ["Ge", 0.1366, 0.879, 0.4092], ["Si", 0.3842, 0.6388, 0.4016], ["Ge", 0.6298, 0.3624, 0.4088], ["Si", 0.8776, 0.1182, 0.4066], ["Ge", 0.6328, 0.8703, 0.3968], ["Si", 0.8812, 0.6348, 0.4], ["Si", 0.9944, 0.2447, 0.3581], ["Ge", 0.252, 0.0058, 0.3586], ["Si", 0.0113, 0.7567, 0.3578], ["Ge", 0.2533, 0.5079, 0.357], ["Si", 0.5031, 0.2535, 0.3574], ["Ge", 0.7577, 0.0045, 0.3553], ["Si", 0.5032, 0.7502, 0.354], ["Ge", 0.7503, 0.4955, 0.3591], ["Si", 0.1236, 0.1264, 0.3115], ["Si", 0.3764, 0.3736, 0.3115], ["Si", 0.1236, 0.6264, 0.3115], ["Si", 0.3764, 0.8736, 0.3115], ["Si", 0.6236, 0.1264, 0.3115], ["Si", 0.8764, 0.3736, 0.3115], ["Si", 0.6236, 0.6264, 0.3115], ["Si", 0.8764, 0.8736, 0.3115], ["Si", 0.9986, 0.0014, 0.268], ["Si", 0.2514, 0.2486, 0.268], ["Si", 0.9986, 0.5014, 0.268], ["Si", 0.2514, 0.7486, 0.268], ["Si", 0.4986, 0.0014, 0.268], ["Si", 0.7514, 0.2486, 0.268], ["Si", 0.4986, 0.5014, 0.268], ["Si", 0.7514, 0.7486, 0.268], ["Ge", 0.1236, 0.3736, 0.2235], ["Si", 0.3764, 0.1264, 0.2235], ["Ge", 0.1236, 0.8736, 0.2235], ["Si", 0.3764, 0.6264, 0.2235], ["Ge", 0.6236, 0.3736, 0.2235], ["Si", 0.8764, 0.1264, 0.2235], ["Ge", 0.6236, 0.8736, 0.2235], ["Si", 0.8764, 0.6264, 0.2235], ["Si", 0.9986, 0.2486, 0.178], ["Ge", 0.2514, 0.0014, 0.178], ["Si", 0.9986, 0.7486, 0.178], ["Ge", 0.2514, 0.5014, 0.178], ["Si", 0.4986, 0.2486, 0.178], ["Ge", 0.7514, 0.0014, 0.178], ["Si", 0.4986, 0.7486, 0.178], ["Ge", 0.7514, 0.5014, 0.178], ["Si", 0.1236, 0.1264, 0.1335], ["Si", 0.3764, 0.3736, 0.1335], ["Si", 0.1236, 0.6264, 0.1335], ["Si", 0.3764, 0.8736, 0.1335], ["Si", 0.6236, 0.1264, 0.1335], ["Si", 0.8764, 0.3736, 0.1335], ["Si", 0.6236, 0.6264, 0.1335], ["Si", 0.8764, 0.8736, 0.1335], ["Si", 0.9981, 0.0062, 0.0899], ["Si", 0.252, 0.2452, 0.0905], ["Si", 0.9993, 0.5016, 0.09], ["Si", 0.2447, 0.755, 0.0882], ["Si", 0.5102, 0.9937, 0.0916], ["Si", 0.7548, 0.241, 0.09], ["Si", 0.4959, 0.5068, 0.09], ["Si", 0.7456, 0.748, 0.0894], ["Ge", 0.1211, 0.3682, 0.0463], ["Si", 0.3897, 0.1227, 0.0516], ["Ge", 0.1281, 0.896, 0.0437], ["Si", 0.37, 0.6307, 0.0439], ["Ge", 0.629, 0.3758, 0.0513], ["Si", 0.8753, 0.1177, 0.0416], ["Ge", 0.6176, 0.8643, 0.0416], ["Si", 0.876, 0.6291, 0.0468], ["Si", 0.9779, 0.2713, 0.0014], ["Ge", 0.2912, 0.007, 0.9972], ["Si", 0.9947, 0.7645, 0.0059], ["Ge", 0.2659, 0.4748, 0.9997], ["Si", 0.4882, 0.2693, 0.0103], ["Ge", 0.7816, 0.9508, 0.9955], ["Si", 0.4551, 0.7739, 0.9961], ["Ge", 0.7626, 0.4813, 0.0027], ["Al", 0.6916, 0.0763, 0.5272], ["O", 0.3861, 0.6418, 0.5815], ["Al", 0.7855, 0.5809, 0.6735], ["Al", 0.292, 0.7488, 0.5513], ["O", 0.5514, 0.8088, 0.7957], ["Al", 0.7781, 0.3146, 0.8633], ["O", 0.0406, 0.2291, 0.9551], ["O", 0.7216, 0.4936, 0.6289], ["Al", 0.418, 0.8481, 0.8253], ["Al", 0.387, 0.4912, 0.5991], ["O", 0.7227, 0.7253, 0.4876], ["Al", 0.6559, 0.1398, 0.9288], ["O", 0.7056, 0.588, 0.7241], ["Al", 0.5654, 0.7552, 0.9062], ["Al", 0.0725, 0.6146, 0.6652], ["O", 0.8126, 0.6507, 0.8305], ["O", 0.0361, 0.0153, 0.5043], ["O", 0.4393, 0.0711, 0.636], ["Al", 0.3072, 0.4174, 0.8954], ["O", 0.5749, 0.5635, 0.7901], ["O", 0.1107, 0.4988, 0.5415], ["O", 0.1947, 0.9612, 0.8943], ["O", 0.9861, 0.5628, 0.6205], ["O", 0.0101, 0.6265, 0.7171], ["O", 0.2687, 0.387, 0.593], ["Al", 0.8235, 0.0436, 0.6947], ["Al", 0.8313, 0.5206, 0.5847], ["O", 0.6577, 0.8253, 0.7261], ["O", 0.3859, 0.1803, 0.7325], ["Al", 0.7568, 0.1977, 0.772], ["O", 0.9492, 0.6189, 0.9123], ["O", 0.24, 0.2813, 0.4989], ["O", 0.8662, 0.4457, 0.6932], ["O", 0.3442, 0.9861, 0.8022], ["Al", 0.4031, 0.8268, 0.6852], ["N", 0.3467, 0.8631, 0.972], ["O", 0.206, 0.7087, 0.8992], ["O", 0.1525, 0.7365, 0.5796], ["Al", 0.7899, 0.4583, 0.7446], ["O", 0.3958, 0.4385, 0.747], ["Al", 0.0435, 0.6194, 0.5686], ["Al", 0.8791, 0.7981, 0.8206], ["O", 0.9867, 0.9171, 0.5962], ["N", 0.4081, 0.6842, 0.7205], ["N", 0.7294, 0.9868, 0.6479], ["O", 0.4738, 0.3117, 0.8144], ["O", 0.7603, 0.9234, 0.5511], ["Al", 0.4314, 0.0475, 0.7595], ["Al", 0.2872, 0.4352, 0.7922], ["Al", 0.5028, 0.7552, 0.5928], ["N", 0.8951, 0.8395, 0.9717], ["Al", 0.0561, 0.0519, 0.5596], ["O", 0.0425, 0.3246, 0.6372], ["Al", 0.5444, 0.404, 0.7751], ["O", 0.0648, 0.9686, 0.8101], ["Al", 0.8217, 0.3612, 0.5175], ["O", 0.0734, 0.3044, 0.7205], ["Al", 0.5914, 0.5444, 0.5389], ["Al", 0.341, 0.9714, 0.6073], ["Al", 0.1753, 0.3532, 0.543], ["O", 0.288, 0.8638, 0.6461], ["Al", 0.4168, 0.2201, 0.9246], ["O", 0.9285, 0.1896, 0.7784], ["O", 0.5592, 0.0609, 0.7937], ["O", 0.7182, 0.2048, 0.8285], ["O", 0.8802, 0.374, 0.9853], ["Al", 0.2193, 0.2201, 0.7322], ["O", 0.7311, 0.0652, 0.7406], ["N", 0.3032, 0.1165, 0.9539], ["O", 0.882, 0.8765, 0.4608], ["O", 0.978, 0.7536, 0.7778], ["N", 0.7712, 0.2127, 0.5039], ["Al", 0.0042, 0.049, 0.764], ["O", 0.4602, 0.3897, 0.9105], ["Al", 0.903, 0.5337, 0.8636], ["Al", 0.0275, 0.3207, 0.7755], ["O", 0.4102, 0.8959, 0.4622], ["Al", 0.6045, 0.1007, 0.6276], ["O", 0.5265, 0.4398, 0.5782], ["O", 0.939, 0.3578, 0.8692], ["O", 0.9485, 0.8449, 0.873], ["O", 0.1897, 0.3091, 0.7861], ["O", 0.626, 0.6926, 0.5648], ["O", 0.7353, 0.4868, 0.5363], ["O", 0.1586, 0.0763, 0.7481], ["Al", 0.5875, 0.4026, 0.631], ["O", 0.6211, 0.1177, 0.5741], ["O", 0.3812, 0.3592, 0.991], ["O", 0.5217, 0.706, 0.957], ["O", 0.7888, 0.7266, 0.6538], ["N", 0.276, 0.766, 0.8133], ["O", 0.2855, 0.4994, 0.8464], ["O", 0.3785, 0.3943, 0.4483], ["Al", 0.1935, 0.3701, 0.6438], ["Al", 0.6812, 0.8327, 0.6692], ["Al", 0.6611, 0.5915, 0.8381], ["O", 0.5355, 0.1514, 0.8883], ["Al", 0.2758, 0.7057, 0.7583], ["O", 0.5483, 0.2128, 0.965], ["O", 0.4038, 0.8654, 0.569], ["O", 0.181, 0.826, 0.7381], ["Al", 0.9506, 0.2362, 0.9085], ["O", 0.092, 0.6723, 0.9829], ["O", 0.6749, 0.5028, 0.957], ["Al", 0.052, 0.965, 0.8671], ["O", 0.2677, 0.7371, 0.4973], ["O", 0.1967, 0.5637, 0.7685], ["Al", 0.1871, 0.13, 0.9133], ["O", 0.452, 0.4786, 0.6536], ["O", 0.2145, 0.5199, 0.6691], ["O", 0.9157, 0.4182, 0.4765], ["O", 0.0693, 0.7767, 0.6639], ["N", 0.722, 0.4625, 0.868], ["Al", 0.866, 0.7716, 0.9173], ["O", 0.9051, 0.1173, 0.5838], ["O", 0.8731, 0.1836, 0.6788], ["O", 0.7879, 0.2214, 0.9114], ["O", 0.2725, 0.2622, 0.6741], ["O", 0.718, 0.7775, 0.9007], ["O", 0.2151, 0.4901, 0.9386], ["Al", 0.1249, 0.8599, 0.619], ["O", 0.1936, 0.9963, 0.5879], ["Al", 0.5558, 0.1833, 0.8322], ["O", 0.0974, 0.2201, 0.5615], ["O", 0.8856, 0.6629, 0.5579], ["O", 0.947, 0.9536, 0.7207], ["O", 0.2736, 0.2598, 0.8919], ["Al", 0.1062, 0.6173, 0.9316], ["O", 0.7067, 0.0064, 0.9492], ["Al", 0.4183, 0.1919, 0.6753], ["N", 0.6863, 0.3392, 0.7554], ["Al", 0.2043, 0.9254, 0.784], ["O", 0.4391, 0.8445, 0.8828], ["Al", 0.5777, 0.6925, 0.7507], ["Al", 0.2029, 0.6454, 0.845], ["O", 0.5085, 0.5492, 0.4927], ["O", 0.4412, 0.948, 0.7174], ["O", 0.5313, 0.7988, 0.6465], ["Al", 0.9704, 0.2572, 0.5923], ["O", 0.8907, 0.3748, 0.5701], ["O", 0.9333, 0.4545, 0.7776], ["Al", 0.8386, 0.9772, 0.5992], ["Al", 0.7632, 0.7619, 0.54], ["Al", 0.0229, 0.7998, 0.721], ["O", 0.5466, 0.616, 0.8781], ["Al", 0.2973, 0.8463, 0.9142], ["Al", 0.952, 0.3139, 0.6839], ["N", 0.6146, 0.0664, 0.4725], ["O", 0.0366, 0.1179, 0.8851], ["Al", 0.3663, 0.5311, 0.6994], ["O", 0.5636, 0.2522, 0.6532], ["Al", 0.5951, 0.4841, 0.9096], ["Al", 0.6641, 0.9335, 0.7728], ["O", 0.7909, 0.9165, 0.8049], ["O", 0.0508, 0.5844, 0.8358], ["Al", 0.0271, 0.5959, 0.7756]]}, "structure_after_r2scan": {"lattice_angstrom": [[10.99, 0.0, 0.0], [0.0, 10.99, 0.0], [0.0, 0.0, 30.874]], "sites_fractional": [["Si", 0.9827, 0.9782, 0.4531], ["Si", 0.2759, 0.2831, 0.4465], ["Si", 0.9732, 0.4802, 0.4345], ["Si", 0.3016, 0.7884, 0.4477], ["Si", 0.5016, 0.9931, 0.4387], ["Si", 0.709, 0.1831, 0.4516], ["Si", 0.481, 0.4923, 0.4422], ["Si", 0.7724, 0.7767, 0.4412], ["Ge", 0.126, 0.3691, 0.3997], ["Si", 0.3759, 0.1317, 0.4025], ["Ge", 0.1326, 0.8779, 0.4081], ["Si", 0.3838, 0.6383, 0.4002], ["Ge", 0.6275, 0.3609, 0.4084], ["Si", 0.8735, 0.1183, 0.4063], ["Ge", 0.6274, 0.8719, 0.3958], ["Si", 0.8775, 0.6361, 0.3985], ["Si", 0.9919, 0.243, 0.3572], ["Ge", 0.2504, 0.0045, 0.3575], ["Si", 0.0099, 0.7559, 0.3568], ["Ge", 0.2525, 0.5077, 0.3563], ["Si", 0.5005, 0.252, 0.3568], ["Ge", 0.7568, 0.0037, 0.3545], ["Si", 0.5025, 0.7496, 0.3528], ["Ge", 0.7486, 0.4935, 0.3583], ["Si", 0.1236, 0.1264, 0.3115], ["Si", 0.3764, 0.3736, 0.3115], ["Si", 0.1236, 0.6264, 0.3115], ["Si", 0.3764, 0.8736, 0.3115], ["Si", 0.6236, 0.1264, 0.3115], ["Si", 0.8764, 0.3736, 0.3115], ["Si", 0.6236, 0.6264, 0.3115], ["Si", 0.8764, 0.8736, 0.3115], ["Si", 0.9986, 0.0014, 0.268], ["Si", 0.2514, 0.2486, 0.268], ["Si", 0.9986, 0.5014, 0.268], ["Si", 0.2514, 0.7486, 0.268], ["Si", 0.4986, 0.0014, 0.268], ["Si", 0.7514, 0.2486, 0.268], ["Si", 0.4986, 0.5014, 0.268], ["Si", 0.7514, 0.7486, 0.268], ["Ge", 0.1236, 0.3736, 0.2235], ["Si", 0.3764, 0.1264, 0.2235], ["Ge", 0.1236, 0.8736, 0.2235], ["Si", 0.3764, 0.6264, 0.2235], ["Ge", 0.6236, 0.3736, 0.2235], ["Si", 0.8764, 0.1264, 0.2235], ["Ge", 0.6236, 0.8736, 0.2235], ["Si", 0.8764, 0.6264, 0.2235], ["Si", 0.9986, 0.2486, 0.178], ["Ge", 0.2514, 0.0014, 0.178], ["Si", 0.9986, 0.7486, 0.178], ["Ge", 0.2514, 0.5014, 0.178], ["Si", 0.4986, 0.2486, 0.178], ["Ge", 0.7514, 0.0014, 0.178], ["Si", 0.4986, 0.7486, 0.178], ["Ge", 0.7514, 0.5014, 0.178], ["Si", 0.1236, 0.1264, 0.1335], ["Si", 0.3764, 0.3736, 0.1335], ["Si", 0.1236, 0.6264, 0.1335], ["Si", 0.3764, 0.8736, 0.1335], ["Si", 0.6236, 0.1264, 0.1335], ["Si", 0.8764, 0.3736, 0.1335], ["Si", 0.6236, 0.6264, 0.1335], ["Si", 0.8764, 0.8736, 0.1335], ["Si", 0.9979, 0.0062, 0.0896], ["Si", 0.2509, 0.2463, 0.0902], ["Si", 0.9973, 0.5022, 0.0895], ["Si", 0.2436, 0.7555, 0.0877], ["Si", 0.509, 0.9953, 0.0912], ["Si", 0.7528, 0.2424, 0.0895], ["Si", 0.4954, 0.5064, 0.0896], ["Si", 0.7437, 0.7477, 0.0887], ["Ge", 0.1174, 0.3672, 0.0453], ["Si", 0.387, 0.1226, 0.0509], ["Ge", 0.1254, 0.896, 0.0423], ["Si", 0.3688, 0.6307, 0.043], ["Ge", 0.6263, 0.3757, 0.0496], ["Si", 0.8727, 0.1173, 0.041], ["Ge", 0.6132, 0.8642, 0.0405], ["Si", 0.8737, 0.6289, 0.0454], ["Si", 0.9751, 0.2694, 0.0001], ["Ge", 0.2895, 0.006, 0.9966], ["Si", 0.9889, 0.7668, 0.0046], ["Ge", 0.2617, 0.4748, 0.9995], ["Si", 0.4829, 0.27, 0.0091], ["Ge", 0.7761, 0.9531, 0.9949], ["Si", 0.4523, 0.7714, 0.9946], ["Ge", 0.761, 0.4801, 0.001], ["Al", 0.6821, 0.0749, 0.5245], ["O", 0.3757, 0.6379, 0.5787], ["Al", 0.7713, 0.5754, 0.6701], ["Al", 0.2813, 0.7439, 0.5481], ["O", 0.5382, 0.8063, 0.7928], ["Al", 0.769, 0.3127, 0.8614], ["O", 0.0376, 0.225, 0.953], ["O", 0.7099, 0.4867, 0.6255], ["Al", 0.4062, 0.8454, 0.8234], ["Al", 0.3757, 0.4875, 0.5963], ["O", 0.7135, 0.7229, 0.4848], ["Al", 0.6473, 0.1399, 0.9277], ["O", 0.6914, 0.5833, 0.7203], ["Al", 0.5577, 0.7555, 0.9041], ["Al", 0.0595, 0.6113, 0.663], ["O", 0.8038, 0.6483, 0.8281], ["O", 0.0291, 0.0116, 0.5016], ["O", 0.4268, 0.0668, 0.6333], ["Al", 0.299, 0.4181, 0.894], ["O", 0.5661, 0.5606, 0.7876], ["O", 0.1011, 0.4952, 0.5377], ["O", 0.183, 0.9598, 0.8946], ["O", 0.9766, 0.5594, 0.6175], ["O", 0.9976, 0.6251, 0.7149], ["O", 0.2565, 0.3846, 0.5902], ["Al", 0.8116, 0.0404, 0.6925], ["Al", 0.82, 0.5161, 0.5816], ["O", 0.6468, 0.8206, 0.7233], ["O", 0.3737, 0.1766, 0.7295], ["Al", 0.7445, 0.1942, 0.7696], ["O", 0.9411, 0.62, 0.9105], ["O", 0.2363, 0.2784, 0.4965], ["O", 0.8548, 0.4427, 0.6901], ["O", 0.3327, 0.9828, 0.7997], ["Al", 0.3914, 0.8246, 0.6827], ["N", 0.3443, 0.8619, 0.9706], ["O", 0.1982, 0.7077, 0.897], ["O", 0.1418, 0.7324, 0.5763], ["Al", 0.7782, 0.4553, 0.7415], ["O", 0.3851, 0.4362, 0.7448], ["Al", 0.0333, 0.6147, 0.5653], ["Al", 0.8694, 0.7966, 0.819], ["O", 0.9742, 0.9104, 0.5932], ["N", 0.3965, 0.681, 0.7175], ["N", 0.7186, 0.9822, 0.6455], ["O", 0.4642, 0.3072, 0.8117], ["O", 0.749, 0.9181, 0.5489], ["Al", 0.4192, 0.0451, 0.7572], ["Al", 0.2758, 0.4327, 0.79], ["Al", 0.4921, 0.7522, 0.5899], ["N", 0.8886, 0.8413, 0.9702], ["Al", 0.0451, 0.0471, 0.5568], ["O", 0.031, 0.3191, 0.6342], ["Al", 0.534, 0.4006, 0.7728], ["O", 0.0554, 0.9677, 0.8085], ["Al", 0.8128, 0.3582, 0.5143], ["O", 0.0611, 0.3001, 0.7173], ["Al", 0.5809, 0.5399, 0.5365], ["Al", 0.3282, 0.9669, 0.6046], ["Al", 0.166, 0.349, 0.5396], ["O", 0.2765, 0.8596, 0.6436], ["Al", 0.4073, 0.2197, 0.9236], ["O", 0.9168, 0.1867, 0.7752], ["O", 0.5478, 0.0581, 0.7914], ["O", 0.7082, 0.2031, 0.8263], ["O", 0.8776, 0.3707, 0.9823], ["Al", 0.2071, 0.217, 0.7294], ["O", 0.7185, 0.0615, 0.7382], ["N", 0.2965, 0.1149, 0.9525], ["O", 0.8751, 0.8743, 0.4586], ["O", 0.9685, 0.7524, 0.7759], ["N", 0.7662, 0.2082, 0.5021], ["Al", 0.994, 0.0462, 0.762], ["O", 0.4526, 0.3909, 0.9083], ["Al", 0.8923, 0.533, 0.8626], ["Al", 0.0162, 0.3179, 0.7724], ["O", 0.4032, 0.8948, 0.4606], ["Al", 0.5932, 0.0954, 0.6255], ["O", 0.5147, 0.4351, 0.5757], ["O", 0.9299, 0.3585, 0.8678], ["O", 0.9389, 0.8455, 0.8707], ["O", 0.1781, 0.3075, 0.7828], ["O", 0.6151, 0.6881, 0.5622], ["O", 0.7241, 0.482, 0.5336], ["O", 0.1471, 0.0737, 0.7455], ["Al", 0.5749, 0.3974, 0.6284], ["O", 0.6131, 0.1127, 0.5722], ["O", 0.376, 0.3595, 0.9893], ["O", 0.5184, 0.7044, 0.955], ["O", 0.7733, 0.7203, 0.6497], ["N", 0.2643, 0.7636, 0.8106], ["O", 0.2749, 0.4972, 0.844], ["O", 0.3736, 0.3922, 0.4453], ["Al", 0.1808, 0.3671, 0.6409], ["Al", 0.6695, 0.8283, 0.6664], ["Al", 0.6521, 0.5898, 0.8357], ["O", 0.5273, 0.1511, 0.8868], ["Al", 0.2643, 0.7024, 0.7556], ["O", 0.5411, 0.2144, 0.9633], ["O", 0.3914, 0.8612, 0.5663], ["O", 0.1701, 0.8237, 0.7357], ["Al", 0.9422, 0.2371, 0.9071], ["O", 0.0874, 0.6796, 0.9801], ["O", 0.6729, 0.4999, 0.9547], ["Al", 0.0433, 0.966, 0.8659], ["O", 0.2594, 0.7325, 0.494], ["O", 0.1851, 0.561, 0.7657], ["Al", 0.1744, 0.1336, 0.9145], ["O", 0.44, 0.4743, 0.651], ["O", 0.2019, 0.5162, 0.6668], ["O", 0.9039, 0.4162, 0.4728], ["O", 0.0577, 0.7732, 0.6613], ["N", 0.7129, 0.461, 0.8657], ["Al", 0.8576, 0.7739, 0.916], ["O", 0.8965, 0.1123, 0.5817], ["O", 0.8596, 0.1808, 0.6764], ["O", 0.78, 0.2193, 0.9091], ["O", 0.2607, 0.2596, 0.6711], ["O", 0.7104, 0.7793, 0.8979], ["O", 0.2082, 0.4908, 0.9375], ["Al", 0.1125, 0.8548, 0.616], ["O", 0.1807, 0.9923, 0.5859], ["Al", 0.5457, 0.1799, 0.8305], ["O", 0.0874, 0.2163, 0.5579], ["O", 0.8751, 0.6571, 0.5547], ["O", 0.9359, 0.9511, 0.7184], ["O", 0.2631, 0.2614, 0.8918], ["Al", 0.0991, 0.6175, 0.9302], ["O", 0.6991, 0.0076, 0.9486], ["Al", 0.4053, 0.188, 0.6725], ["N", 0.6751, 0.3356, 0.7524], ["Al", 0.1932, 0.9205, 0.7824], ["O", 0.4288, 0.8426, 0.8808], ["Al", 0.5652, 0.6889, 0.7479], ["Al", 0.1922, 0.6437, 0.8432], ["O", 0.4984, 0.5456, 0.4906], ["O", 0.4306, 0.9454, 0.715], ["O", 0.5192, 0.7962, 0.6437], ["Al", 0.9605, 0.2532, 0.5887], ["O", 0.8818, 0.372, 0.5671], ["O", 0.9226, 0.4518, 0.7741], ["Al", 0.8272, 0.9727, 0.5965], ["Al", 0.7529, 0.7575, 0.5372], ["Al", 0.0123, 0.7973, 0.7188], ["O", 0.5393, 0.6163, 0.8759], ["Al", 0.2886, 0.8464, 0.9136], ["Al", 0.94, 0.3101, 0.6808], ["N", 0.607, 0.0677, 0.4699], ["O", 0.0278, 0.1194, 0.8829], ["Al", 0.3545, 0.5271, 0.697], ["O", 0.5508, 0.2476, 0.6506], ["Al", 0.5882, 0.4848, 0.9082], ["Al", 0.6514, 0.9292, 0.7703], ["O", 0.7785, 0.9115, 0.802], ["O", 0.0403, 0.5827, 0.8334], ["Al", 0.0155, 0.5939, 0.7736]]}, "definitions": "The barrier for holes is the channel's valence edge less the insulator's, and that for electrons is the insulator's conduction edge less the channel's. By our own rule, the glass's valence edge passes over one filled level for every 20 anions, which in oxides usually puts it 0.2 to 0.7 eV under the highest, and with nitrogen can put it further. Its conduction edge passes over up to as many empty levels that are spread over fewer than ten atoms.", "notes_on_the_results": {"why_null": "On silicon, melts by this potential put the conduction edges of Al₂O₃, AlN and ZrO₂ 0.9 to 1.7 eV below those from internal photoemission. Si₃Ge wasn't compared, but its faces are mostly silicon, so its barriers are left null too where the cations are mostly Al or mostly Zr."}, "run_times": ["r²SCAN and HSE06 on the channel's crystal in our DFT code (8 atoms): 120 s on 16 vCPUs (Intel Xeon).", "melt, quench and vibrations of the glass with PET-MAD, 6 runs (124 atoms): 1,336 to 3,092 s each on 4 vCPUs (AMD EPYC, Intel Xeon).", "r²SCAN relaxation of the glass in our DFT code, 6 runs (124 atoms): 96 to 401 s each on 16 vCPUs (AMD EPYC, Intel Xeon).", "levels of the glass in our DFT code, once with HSE06 and twice with dielectric-dependent PBE0, 6 runs (124 atoms): 102 to 258 s each on 16 vCPUs (AMD EPYC, Intel Xeon).", "melt and quench of the insulator on the channel with PET-MAD, 10 runs (244 atoms): 1,155 to 2,596 s each on 16 vCPUs (AMD EPYC).", "r²SCAN relaxation of the stack in our DFT code, 10 runs (244 atoms): 117 to 360 s each on 16 vCPUs (AMD EPYC, Intel Xeon)."]}